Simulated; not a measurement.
{"formula": "MgIr4Zn2Sn", "space_group": "P4/mmm", "property": "optical response and colour of a metal", "method": {"name": "r²SCAN", "program": "dft", "known_error": "In our tests on 21 metals, its reflectance near 633 nm missed the measured one by 4 percentage points in the median, but by 19 to 28 in copper, TiN and AuAl₂, and in an earlier test by 38 in VN."}, "notes": ["The spectrum is that of independent particles, without local fields or spin–orbit coupling. The free electrons' damping isn't calculated, but taken as 0.1 eV. The transitions between bands are smeared by 0.1 eV, and their lifetimes, which would smooth peaks and dips, are left out.", "A reflectance is a flat surface's at normal incidence, and the colour is that of its mirror reflection in daylight. They and ε are means over polarisations. The film is free-standing and has that mean ε, and the sunlight is AM1.5G. The sphere is far smaller than the wavelength, and a value for a range is a mean over photon energy.", "The lowest plasmon is taken as the first energy at which ε₁ rises through zero with an ε₂ under 2, or under 5 if that zero is sharp. The strongest peak of energy loss can lie far higher. Over 8 eV ε₁ often grazes zero, so the plasmon can be many eV wide, and another zero could have counted. Its energy hasn't been tested against measurement."], "structure": {"cell": {"a": 4.363, "c": 6.14}, "sites": [["Mg", "1a", 0, 0, 0], ["Ir", "4i", 0, 0.5, 0.2481], ["Zn", "1b", 0, 0, 0.5], ["Zn", "1c", 0.5, 0.5, 0], ["Sn", "1d", 0.5, 0.5, 0.5]], "relaxed_in": "r²SCAN", "starting_structure": "a calculated one from the Open Quantum Materials Database"}, "values": {"unscreened_plasma_energy_of_free_electrons_eV": 6.56, "polarisation_of_plasmon_and_onset": "none, as they are those of the mean ε", "lowest_plasmon_eV": 18.95, "interband_onset_eV": null, "reflectance_percent": {"450 nm": 47, "550 nm": 49, "633 nm": 48, "650 nm": 48}, "permittivity_at_633_nm": {"ε1": 1.2, "ε2": 15}, "interband_ε2": {"0.5 eV": 25, "0.75 eV": 14, "1 eV": 9.5, "1.25 eV": 9.2, "1.5 eV": 11, "2 eV": 15, "3 eV": 12, "5 eV": 6.6}, "colour_CIELAB": {"L*": 75, "a*": 0, "b*": 1, "C*": 1}, "sunlight_absorbed_by_an_opaque_piece_percent": 41, "daylight_through_a_10_nm_film_percent": 29, "width_of_hyperbolic_range_eV": 0.0, "absorption_of_a_small_sphere_in_water_um2_per_um3": {"400 to 700 nm": 17, "700 to 1350 nm": 8.5}, "mean_interband_ε2_from_800_to_2500_nm": 12}, "ground_state": {"method": "r²SCAN", "program": "dft", "energy_above_hull_meV_per_atom": 31, "magnetic_order": "none"}, "notes_on_the_results": {"notes": ["The free electrons' plasma energy is 6.56 eV (6.5 across c and 6.6 along c). The mean ε₁ first rises through zero at 1.68 eV, but with an ε₂ of 14 that is too damped to count as a plasmon. The lowest zero that is sharp, or has little loss, is the plasmon at 18.95 eV.", "Up to 8 eV, the mean ε₂ of the transitions between bands has local peaks of 15 at 2.1 eV and 8.8 at 6.9 eV. It is already over 1 at 0.3 eV, the lowest energy that is looked at, so no onset is given. A clear window, in which it stays under 1 just above the plasmon, is looked for only where the plasmon lies under 5 eV.", "At 633 nm, depending on the polarisation, it reflects 50% across c and 44% along c, a contrast of 6 points.", "The absorption of a small sphere of it in water has no strong, clear peak between 0.5 and 5 eV, but rises to 49 μm² per μm³ by 5 eV. The sphere's plasmon needs ε₁ near −3.5 and a small ε₂.", "From 2.77 eV to 3.60 eV, ε₁ is negative for one polarisation and positive for another, and that is the widest of several such stretches. But to count as hyperbolic it has to be larger in size than ε₂ in both, and no such range is 0.05 eV wide. Within that stretch it comes nearest at 3.22 eV, where ε is −0.72 + 11i across c and 0.75 + 11i along c."]}, "run_times": {"this_property": ["r²SCAN single point with independent-particle optics (8 atoms, 490 k-points, 245-point k-mesh for the optics, 116 bands, k·p interpolation between the k-points): 69 s on 4 vCPUs (AMD EPYC)."]}}